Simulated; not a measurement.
{"formula": "Mn(BF4)F", "space_group": "C2/c", "property": "electric field gradients and quadrupole couplings", "method": {"name": "r²SCAN+U (U = 1.7 eV on Mn)", "program": "dft", "known_error": "In our tests on 74 crystals, none a known magnet or with a U, 83 quadrupole couplings lay typically 10% from the measured ones, but small ones can be far off, and in four salts with nearly degenerate d orbitals Fe's Mössbauer splittings were mostly 1.6 to 3 times too large."}, "notes": ["The gradients are for atoms at rest. Vzz is the tensor's principal value of largest size. A coupling is the size of eQVzz/h, for the isotope's tabulated quadrupole moment Q (Stone, IAEA, INDC(NDS)-0833, 2021). A site's number counts its element's sites in the structure's order.", "The gradients are those of the magnetic state, whose order, uneven filling of the orbitals or slight distortion can give a site a gradient or an asymmetry that the structure's symmetry forbids. Where it makes a site's atoms differ, the largest is given. An NQR line leaves out the hyperfine field of that order, which would split it.", "The remaining notes are on the crystal's structure and ground state.", "In our tests on five chlorides and bromides, the gap in r²SCAN with a U was up to 1.5 eV too narrow. We have tested no fluoride, whose gap may be several eV too narrow.", "r²SCAN+U can choose the wrong magnetic order, or give one to a crystal that really has none."], "structure": {"cell": {"a": 7.731, "b": 7.23, "c": 7.581, "beta": 119.98}, "sites": [["Mn", "4a", 0, 0, 0], ["B", "4e", 0, 0.402, 0.25], ["F", "4e", 0, 0.9201, 0.25], ["F", "8f", 0.0135, 0.2902, 0.4082], ["F", "8f", 0.1699, 0.5134, 0.3256]], "relaxed_in": "r²SCAN+U (U = 1.7 eV on Mn)", "starting_structure": "a calculated one from the Alexandria database"}, "values": {"sites": {"Mn": {"Vzz_1e21_V_per_m2": -9.71, "asymmetry": 0.11, "isotope": "55Mn", "quadrupole_coupling_size_MHz": 77.5, "highest_NQR_line_MHz": 23.2}, "B": {"Vzz_1e21_V_per_m2": -0.103, "asymmetry": 0.79, "Vzz_axis": "at 35° to its shortest bond (to F)", "isotope": "11B", "quadrupole_coupling_size_MHz": 0.101, "highest_NQR_line_MHz": 0.056}, "F1": {"Vzz_1e21_V_per_m2": 8.13, "asymmetry": 0.15}, "F2": {"Vzz_1e21_V_per_m2": 15.8, "asymmetry": 0.06}, "F3": {"Vzz_1e21_V_per_m2": 16.0, "asymmetry": 0.13}}}, "ground_state": {"method": "r²SCAN+U", "program": "dft", "energy_above_hull_meV_per_atom": 15, "magnetic_order": "antiferromagnetic"}, "notes_on_the_results": {"notes": ["By Löwdin's projections, B's p orbital along the axis of Vzz holds 0.51 electrons, and the two across it 0.50 each on average. These counts move charge from anions to cations, so they compare only between sites with like neighbours, and to about 0.03 electron. In our tests an imbalance of under 0.2 electron followed the gradient poorly."]}, "run_times": {"this_property": ["r²SCAN+U single point with electric field gradients (14 atoms, 200 k-points, spin-polarised): 26 s on 16 vCPUs (AMD EPYC).", "r²SCAN+U single point (14 atoms, 200 k-points, spin-polarised): 24 s on 16 vCPUs (AMD EPYC).", "Together these used 13 vCPU-minutes."]}}